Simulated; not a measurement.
{"formula": "Y3Au3Sb4", "space_group": "I-43d", "property": "Bader charges", "method": {"name": "r²SCAN, with Bader's analysis of the density", "program": "our DFT code", "known_error": "In our tests on over 100 crystals, our DFT code's and VASP's mean charges of an element differed by 0.01 e in the median, and by about 0.3 e at most, in perchlorates, where our DFT code's match a calculation with all the electrons."}, "notes": ["A Bader charge is not an oxidation state: in a salt it's usually smaller, and in an alloy it also counts how the atoms share the space.", "Our own script averages the atoms' charges, and gives any maximum of the density on a bond between two like atoms of a non-metal or metalloid to those atoms.", "The values leave out spin–orbit coupling."], "caution": "The crystal's structure or ground state is in some doubt; see the notes after the results.", "structure": {"cell": {"a": 9.908}, "sites": [["Y", "12a", 0.375, 0, 0.25], ["Au", "12b", 0.875, 0, 0.25], ["Sb", "16c", 0.0867, 0.0867, 0.0867]], "relaxed_in": "r²SCAN", "starting_structure": "a measured one from the Crystallography Open Database"}, "values": {"mean_charges_e": {"Y": 1.8, "Au": -1.21, "Sb": -0.44}, "mean_basin_volumes_Å3": {"Y": 16.2, "Au": 25.6, "Sb": 29.5}}, "ground_state": {"method": "r²SCAN", "program": "our DFT code", "energy_above_hull_meV_per_atom": 0, "magnetic_order": "none"}, "notes_on_the_results": {"notes": ["The remaining notes are on the crystal's structure and ground state.", "Without spin–orbit coupling, a narrow gap in r²SCAN of a compound of Sb, Te, Hg or Tl can be too wide as well as too narrow."]}, "run_times": {"this_property": ["Our DFT code, r²SCAN single point with Bader charges (20 atoms, 5×5×5 k-mesh): 47 s on 4 vCPUs (AMD EPYC)."]}}